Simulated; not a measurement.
{"formula": "IrO3", "space_group": "P6_322", "property": "optical response and colour of a metal", "method": {"name": "r²SCAN", "program": "dft", "known_error": "In our tests on 21 metals, its reflectance near 633 nm missed the measured one by 4 percentage points in the median, but by 19 to 28 in copper, TiN and AuAl₂, and in an earlier test by 38 in VN."}, "notes": ["The spectrum is that of independent particles, without local fields or spin–orbit coupling. The free electrons' damping isn't calculated, but taken as 0.1 eV. The transitions between bands are smeared by 0.1 eV, and their lifetimes, which would smooth peaks and dips, are left out.", "A reflectance is a flat surface's at normal incidence, and the colour is that of its mirror reflection in daylight. They and ε are means over polarisations. The film is free-standing and has that mean ε, and the sunlight is AM1.5G. The sphere is far smaller than the wavelength, and a value for a range is a mean over photon energy. The dip is the lowest clear local minimum from 390 to 750 nm, and its place is only rough.", "The lowest plasmon is taken as the first energy at which ε₁ rises through zero with an ε₂ under 2, or under 5 if that zero is sharp. The strongest peak of energy loss can lie far higher."], "structure": {"cell": {"a": 4.719, "c": 4.338}, "sites": [["Ir", "2c", "1/3", "2/3", 0.25], ["O", "6g", 0.3378, 0, 0]], "relaxed_in": "r²SCAN", "starting_structure": "a calculated one from the Alexandria database"}, "values": {"unscreened_plasma_energy_of_free_electrons_eV": 3.77, "least_unscreened_plasma_energy_over_polarisations_eV": 3.18, "polarisation_of_plasmon_and_onset": "along c", "lowest_plasmon_eV": 4.07, "interband_onset_eV": null, "width_of_clear_window_above_plasmon_eV": 0.0, "reflectance_percent": {"450 nm": 50, "550 nm": 52, "633 nm": 55, "650 nm": 56}, "permittivity_at_633_nm": {"ε1": -4.9, "ε2": 12}, "dip_in_reflectance": {"wavelength_nm": 520, "reflectance_percent": 42}, "interband_ε2": {"0.5 eV": 55, "0.75 eV": 58, "1 eV": 34, "1.25 eV": 20, "1.5 eV": 16, "2 eV": 11, "3 eV": 8.4, "5 eV": 3.0}, "plasmonic_quality_−ε1/ε2_at_633_nm": 0.41, "colour_CIELAB": {"L*": 76, "a*": 6, "b*": 0, "C*": 6}, "sunlight_absorbed_by_an_opaque_piece_percent": 40, "daylight_through_a_10_nm_film_percent": 39, "width_of_hyperbolic_range_eV": 0.0, "absorption_of_a_small_sphere_in_water_um2_per_um3": {"400 to 700 nm": 26, "700 to 1350 nm": 6.9}, "mean_interband_ε2_from_800_to_2500_nm": 36}, "ground_state": {"method": "r²SCAN", "program": "dft", "energy_above_hull_meV_per_atom": 106, "magnetic_order": "none"}, "notes_on_the_results": {"notes": ["The free electrons' plasma energy is 3.77 eV (3.2 across c and 4.7 along c). The plasmon is given for light polarised along c, where the crystal conducts best. With the transitions between bands, the lowest plasmon lies at 4.07 eV, where that polarisation's ε₁ rises through zero and ε₂, with the free electrons' part, is 1.9. By axis, the lowest plasmons are: 3.99 eV (a zero at 0.43 eV is too damped) across c and 4.07 eV along c.", "Up to 8 eV, the mean ε₂ of the transitions between bands has local peaks of 55 at 0.7 eV, 5.6 at 6.0 eV and 9.1 at 7.1 eV. For light polarised along c, the ε₂ of the transitions between bands is already over 1 at 0.3 eV, the lowest energy that is looked at, so no onset is given. It is over 1 at the plasmon, so no clear window, in which it would stay under 1, opens there.", "Between 0.5 and 5 eV, a small sphere of it in water absorbs with its most prominent peak at 3.64 eV, where its cross-section for each volume is 116 μm² per μm³ and ε is −2.2 + 2.6i for the polarisation that absorbs most. The sphere's plasmon needs ε₁ near −3.5 and a small ε₂.", "From 7.05 eV to 7.48 eV, ε₁ is negative for one polarisation and positive for another, and that is the widest of several such stretches. But to count as hyperbolic it has to be larger in size than ε₂ in both, and no such range is 0.05 eV wide. Within that stretch it comes nearest at 7.16 eV, where ε is 2.2 + 9.0i across c and −2.0 + 8.2i along c."]}, "run_times": {"this_property": ["r²SCAN single point with independent-particle optics (8 atoms, 810 k-points, 39 empty bands, k·p interpolation between the k-points): 4.6 min on 4 vCPUs (AMD EPYC)."]}}